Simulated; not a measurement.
{"formula": "GdCdGa", "space_group": "P-62m", "property": "altermagnetism and spin splitting", "method": {"name": "r²SCAN", "program": "dft", "known_error": "Its classing of a given order agreed with a second analysis for all 137 antiferromagnets in our tests, so it is as sure as the calculated order and structure."}, "notes": ["These values belong to the calculated collinear order, which may well not be the real one, and another order would have others.", "The remaining notes are on the crystal's structure and ground state.", "r²SCAN can choose the wrong magnetic order in a metal."], "caution": "The crystal's structure or ground state is in some doubt; see the notes after the results.", "structure": {"cell": {"a": 7.276, "c": 4.411}, "sites": [["Gd", "3f", 0.4223, 0, 0], ["Cd", "3g", 0.7519, 0, 0.5], ["Ga", "1a", 0, 0, 0], ["Ga", "2d", "1/3", "2/3", 0.5]], "relaxed_in": "r²SCAN", "starting_structure": "a calculated one from the Open Quantum Materials Database"}, "values": {"is_altermagnet": false, "largest_spin_moment_within_a_sphere_μB": 7.17}, "ground_state": {"method": "r²SCAN", "program": "dft", "energy_above_hull_meV_per_atom": 0, "magnetic_order": "antiferromagnetic", "kind_of_order_is_decided_in_this_method": false}, "notes_on_the_results": {"notes": ["In the calculated order, spins are opposed in 2/3 of the Gd–Gd pairs at 3.77 Å and in none at 4.41 Å. The real crystal's pattern can be another.", "It isn't an altermagnet, since a translation takes one spin's atoms to the other's, which makes the two spins' bands the same at every k-point. None of the orders that were searched is one.", "The remaining notes are on the crystal's structure and ground state.", "Learned potentials relaxed some other structures of this formula and put them higher, and DFT didn't calculate them, so one may still be lower.", "The magnetic order is undecided, since the lowest states are too close to rank with confidence."]}}